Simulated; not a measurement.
{"material": "amorphous Mg₀.₆La₀.₄O₁.₂ on monolayer MoSe₂", "family": "amorphous insulators on monolayer channels", "design": {"channel": "MoSe2", "host": "Mg", "guest": "La", "share": 0.4, "nitrogen": 0}, "what": "one periodic stack of amorphous Mg₀.₆La₀.₄O₁.₂ and monolayer MoSe₂, with two interfaces", "formula": "La24Mg36Mo12H8O76Se24", "method": "A stack is periodic, with one perfect trigonal prismatic sheet of 12 formula units between the two faces of a film of the insulator. The film was melted and quenched alone by the learned potential PET-MAD, with every mass set to 25 u, and four hydrogens on each face, which extra anions balance (two H₂O in an oxide). Restraints kept it within 21 Å, the anions apart, and each hydrogen on an anion near its face. That potential, with D3's dispersion, laid the sheet on the film and set the stack's height. Then r²SCAN+rVV10 relaxed its atoms for up to about eight steps at Γ, and r²SCAN at one other k-point lined up the sheet and the film's middle by the potentials at their atoms. The insulator's edges are medians over 6 cells of the glass alone, which PET-MAD quenched and r²SCAN relaxed. They are from PBE0 with 1/ε∞ of exact exchange, in one snapshot of PET-MAD's zero-point and 300 K vibrations. The sheet is cut from the 2H crystal, as r²SCAN+rVV10 relaxes that. Its edges are the free sheet's in HSE06, each moved as spin–orbit coupling moves r²SCAN's. The code is our DFT code, but for the crystal, the spin–orbit shifts and the glass's ε∞, which are VASP's.", "check_against_measurements": {"summary": "This method failed its check, against 20 barriers for holes by photoemission on MoS₂ and WS₂ of one or more layers. A change of insulator was 1.31 eV off (root mean square), where 0.5 was allowed and predicting no change gives 1.28. The values were 1.0 eV off, and the worst, one each of TiO₂ and ZnO, 2.5 eV. Three changes of channel on silica were 0.95 eV off, against 0.57. Six conduction edges by internal photoemission were from 0.4 eV too low to 1.4 eV too high. These figures are from before hydrogen was tethered to the anions in the melt. The channel's gap, which the barrier for electrons subtracts, is unchecked, as are the density, the permittivity and the bonds.", "properties": {}}, "caveats": ["The barriers rest on the dipoles of the film's faces, which the potential and the assumed amount of hydrogen set, and the standard errors leave that out. The potential feels no long-range field, and nothing keeps a film unpolarised. So a stack's barriers are for the film's middle, between faces whose own can differ by 2 eV. An insulator that is grown on a sheet may meet it quite differently, and its screening of the sheet's gap isn't included.", "A stack has a gap if r²SCAN gives it over 0.3 eV at its one k-point. The others are averaged in, and the mean is unsound if they are the majority.", "By our own rule, a cell is partly crystallised if its cations' strongest Bragg peak is over half a perfect crystal's. Glassy ones have 0.15 to 0.4 of it, and some lie between.", "The hybrid's gaps of these glasses can miss those of real films by about 2 eV either way. Silica's is 9.9 eV against a measured 8.9 (Afanas'ev and Stesmans, 2000).", "The quick quench leaves defects in some films, such as molecules of water, or silicon with under four anions."], "this_stack": {"electron_barrier_ev": 3.313, "hole_barrier_ev": 0.282, "r2scan_gap_at_one_k_point_ev": 0.622}, "mean_of_all_stacks": {"electron_barrier_ev": 3.105, "hole_barrier_ev": 0.489, "percent_with_a_gap": 100.0}, "partly_crystallised": false, "strongest_bragg_peak_of_the_cations": 0.225, "closest_pair_across_without_hydrogen": {"atoms": "Se–O", "angstrom": 2.82}, "hydrogens_on_no_anion": 0, "oxygens_with_two_or_more_hydrogens": 0, "quench_ps": 14.7, "structure_from_learned_potential": {"lattice_angstrom": [[11.46, 0.0, 0.0], [-5.73, 9.924, 0.0], [0.0, 0.0, 26.833]], "sites_fractional": [["Mo", 0.1673, 0.6618, 0.0554], ["Se", 0.8312, 0.3258, 0.9957], ["Se", 0.8339, 0.33, 0.1169], ["Mo", 0.3317, 0.9949, 0.0562], ["Se", 1.0, 0.6623, 0.9948], ["Se", 0.9995, 0.6601, 0.1166], ["Mo", 0.1647, 0.162, 0.056], ["Se", 0.8322, 0.8287, 0.9938], ["Se", 0.8301, 0.8295, 0.117], ["Mo", 0.3326, 0.4956, 0.0552], ["Se", 0.9994, 0.1621, 0.9936], ["Se", 0.9986, 0.1623, 0.1175], ["Mo", 0.4987, 0.8283, 0.0556], ["Se", 0.1662, 0.4955, 0.9933], ["Se", 0.1668, 0.4957, 0.1172], ["Mo", 0.4993, 0.3291, 0.0562], ["Se", 0.1626, 0.9938, 0.9953], ["Se", 0.1647, 0.995, 0.1177], ["Mo", 0.6651, 0.6623, 0.0556], ["Se", 0.3324, 0.3273, 0.9941], ["Se", 0.332, 0.3292, 0.1174], ["Mo", 0.8322, 0.9961, 0.0554], ["Se", 0.4992, 0.6622, 0.9938], ["Se", 0.4981, 0.6613, 0.1171], ["Mo", 0.6649, 0.1602, 0.0566], ["Se", 0.3325, 0.8295, 0.9939], ["Se", 0.332, 0.8282, 0.1175], ["Mo", 0.8315, 0.4955, 0.0555], ["Se", 0.5003, 0.1623, 0.9954], ["Se", 0.4986, 0.1618, 0.118], ["Mo", 0.997, 0.8278, 0.0562], ["Se", 0.6648, 0.4955, 0.994], ["Se", 0.6659, 0.4961, 0.1171], ["Mo", 0.0012, 0.3289, 0.0556], ["Se", 0.6647, 0.9949, 0.994], ["Se", 0.6653, 0.994, 0.1175], ["O", 0.3808, 0.6398, 0.7765], ["O", 0.3584, 0.3288, 0.6062], ["O", 0.699, 0.4169, 0.8653], ["O", 0.9845, 0.491, 0.6144], ["O", 0.9364, 0.7706, 0.22], ["Mg", 0.7874, 0.4292, 0.6038], ["O", 0.3277, 0.0719, 0.8981], ["O", 0.9436, 0.1775, 0.4212], ["La", 0.1115, 0.14, 0.5986], ["O", 0.2413, 0.1215, 0.5256], ["La", 0.669, 0.0896, 0.7848], ["Mg", 0.2621, 0.9655, 0.5479], ["Mg", 0.5972, 0.0848, 0.2773], ["Mg", 0.8438, 0.608, 0.2596], ["O", 0.9631, 0.9486, 0.4708], ["O", 0.926, 0.6626, 0.8761], ["Mg", 0.3989, 0.2446, 0.6595], ["Mg", 0.277, 0.6795, 0.826], ["O", 0.9744, 0.3048, 0.3141], ["Mg", 0.1958, 0.4969, 0.6525], ["Mg", 0.6527, 0.223, 0.479], ["O", 0.5496, 0.5367, 0.8236], ["Mg", 0.9967, 0.1632, 0.7196], ["O", 0.2057, 0.6755, 0.6662], ["O", 0.9934, 0.4907, 0.4999], ["La", 0.8566, 0.4919, 0.3647], ["Mg", 0.5951, 0.1196, 0.6583], ["Mg", 0.1264, 0.1594, 0.8117], ["La", 0.5368, 0.83, 0.342], ["O", 0.4868, 0.0443, 0.7187], ["O", 0.5026, 0.2537, 0.4509], ["Mg", 0.8411, 0.5366, 0.4982], ["La", 0.0148, 0.8558, 0.3978], ["O", 0.0759, 0.9045, 0.588], ["O", 0.9415, 0.4777, 0.7302], ["La", 0.2852, 0.9085, 0.6661], ["O", 0.7727, 0.3043, 0.4208], ["O", 0.7171, 0.0532, 0.3243], ["Mg", 0.5321, 0.7025, 0.8233], ["O", 0.8224, 0.6768, 0.5389], ["O", 0.6471, 0.4955, 0.3575], ["La", 0.192, 0.3766, 0.318], ["La", 0.3429, 0.4259, 0.7617], ["O", 0.492, 0.3416, 0.7213], ["O", 0.6093, 0.6671, 0.6057], ["O", 0.3732, 0.5318, 0.6835], ["Mg", 0.8464, 0.3229, 0.2731], ["Mg", 0.906, 0.334, 0.6773], ["O", 0.8197, 0.1568, 0.7156], ["O", 0.8076, 0.5636, 0.6534], ["Mg", 0.6748, 0.1601, 0.3727], ["La", 0.1368, 0.1778, 0.4573], ["O", 0.7343, 0.1191, 0.5067], ["O", 0.5612, 0.678, 0.4017], ["La", 0.4695, 0.4097, 0.4088], ["O", 0.0604, 0.5118, 0.3983], ["O", 0.4265, 0.9201, 0.2941], ["O", 0.0811, 0.5397, 0.8292], ["O", 0.6514, 0.8671, 0.7845], ["O", 0.2502, 0.0924, 0.6924], ["Mg", 0.6405, 0.6586, 0.5353], ["O", 0.6599, 0.2613, 0.314], ["O", 0.3768, 0.3012, 0.323], ["Mg", 0.995, 0.8373, 0.5196], ["O", 0.1171, 0.2968, 0.5246], ["La", 0.5585, 0.947, 0.5573], ["O", 0.2831, 0.546, 0.5845], ["Mg", 0.7101, 0.6916, 0.3554], ["O", 0.3078, 0.6295, 0.3337], ["Mg", 0.0692, 0.9716, 0.7147], ["O", 0.558, 0.9901, 0.4106], ["La", 0.0338, 0.7001, 0.7879], ["O", 0.7044, 0.7284, 0.7063], ["O", 0.1116, 0.2997, 0.7686], ["Mg", 0.2319, 0.1168, 0.3321], ["O", 0.5141, 0.1501, 0.8144], ["O", 0.9365, 0.5183, 0.28], ["O", 0.0699, 0.1312, 0.3178], ["O", 0.8507, 0.2683, 0.8262], ["O", 0.4226, 0.725, 0.8737], ["O", 0.8843, 0.0734, 0.5823], ["O", 0.8243, 0.6938, 0.7896], ["La", 0.2021, 0.7658, 0.307], ["O", 0.2888, 0.1479, 0.8013], ["Mg", 0.9076, 0.1277, 0.3474], ["Mg", 0.2805, 0.4739, 0.5186], ["O", 0.1962, 0.7965, 0.3912], ["O", 0.6493, 0.4907, 0.2471], ["La", 0.3625, 0.9961, 0.4364], ["O", 0.7613, 0.2524, 0.6281], ["La", 0.4672, 0.2744, 0.5422], ["La", 0.7036, 0.5302, 0.7285], ["Mg", 0.4163, 0.1567, 0.7503], ["La", 0.77, 0.9691, 0.451], ["O", 0.9874, 0.0124, 0.7717], ["Mg", 0.9577, 0.3533, 0.4388], ["Mg", 0.3268, 0.0072, 0.8324], ["O", 0.8348, 0.9026, 0.3694], ["O", 0.1546, 0.8181, 0.4967], ["O", 0.1379, 0.931, 0.3087], ["Mg", 0.0973, 0.6564, 0.4483], ["Mg", 0.8095, 0.0573, 0.6496], ["Mg", 0.4809, 0.6729, 0.4654], ["La", 0.4651, 0.2951, 0.8643], ["O", 0.0474, 0.792, 0.7043], ["Mg", 0.0016, 0.386, 0.7817], ["O", 0.4691, 0.5074, 0.5013], ["O", 0.251, 0.3104, 0.858], ["Mg", 0.808, 0.8501, 0.765], ["O", 0.61, 0.9521, 0.6438], ["O", 0.2493, 0.3901, 0.4028], ["O", 0.293, 0.6254, 0.473], ["O", 0.3288, 0.8623, 0.5855], ["O", 0.2229, 0.0753, 0.4037], ["O", 0.4617, 0.1449, 0.6196], ["La", 0.8886, 0.4215, 0.8832], ["La", 0.5178, 0.7592, 0.7014], ["Mg", 0.0076, 0.612, 0.6735], ["La", 0.8376, 0.7752, 0.6277], ["La", 0.9338, 0.9137, 0.283], ["Mg", 0.7367, 0.5972, 0.8499], ["La", 0.9118, 0.2782, 0.5568], ["O", 0.8838, 0.7118, 0.3256], ["Mg", 0.4273, 0.5202, 0.6148], ["O", 0.9471, 0.0033, 0.6713], ["Mg", 0.5631, 0.3633, 0.3027], ["O", 0.4592, 0.0576, 0.5153], ["O", 0.666, 0.7503, 0.2899], ["O", 0.7134, 0.3712, 0.5351], ["La", 0.1644, 0.6507, 0.5622], ["Mg", 0.2477, 0.5643, 0.4029], ["O", 0.9115, 0.6429, 0.4358], ["O", 0.615, 0.8077, 0.5079], ["O", 0.7223, 0.1892, 0.2247], ["O", 0.0573, 0.3003, 0.6586], ["O", 0.2478, 0.8293, 0.8092], ["H", 0.6234, 0.4666, 0.2129], ["H", 0.7402, 0.1569, 0.1945], ["H", 0.6275, 0.6765, 0.2664], ["H", 0.952, 0.7702, 0.1849], ["H", 0.4266, 0.7331, 0.9092], ["H", 0.9729, 0.7168, 0.9045], ["H", 0.2297, 0.3646, 0.8792], ["H", 0.3266, 0.0245, 0.9276]]}, "structure_after_r2scan": {"lattice_angstrom": [[11.46, 0.0, 0.0], [-5.73, 9.924, 0.0], [0.0, 0.0, 26.833]], "sites_fractional": [["Mo", 0.2373, 0.7048, 0.0604], ["Se", 0.904, 0.3714, 0.0005], ["Se", 0.9033, 0.3712, 0.1229], ["Mo", 0.4024, 0.0388, 0.0602], ["Se", 0.0706, 0.7051, 0.9986], ["Se", 0.0724, 0.706, 0.1226], ["Mo", 0.2365, 0.2049, 0.0602], ["Se", 0.9041, 0.8721, 0.9975], ["Se", 0.9024, 0.8754, 0.1212], ["Mo", 0.4041, 0.5385, 0.0598], ["Se", 0.0724, 0.2074, 0.9976], ["Se", 0.0695, 0.2044, 0.1221], ["Mo", 0.5698, 0.8709, 0.0595], ["Se", 0.2371, 0.5385, 0.9981], ["Se", 0.2385, 0.5389, 0.1225], ["Mo", 0.5708, 0.372, 0.0602], ["Se", 0.2336, 0.037, 0.9992], ["Se", 0.236, 0.0384, 0.1227], ["Mo", 0.7372, 0.7065, 0.06], ["Se", 0.4041, 0.3708, 0.9979], ["Se", 0.4037, 0.372, 0.122], ["Mo", 0.9042, 0.0402, 0.0587], ["Se", 0.5706, 0.7048, 0.9976], ["Se", 0.5702, 0.7051, 0.122], ["Mo", 0.7353, 0.2042, 0.0609], ["Se", 0.4025, 0.8718, 0.9983], ["Se", 0.4044, 0.8724, 0.122], ["Mo", 0.9045, 0.5396, 0.0611], ["Se", 0.5703, 0.2053, 0.9986], ["Se", 0.5691, 0.2049, 0.1227], ["Mo", 0.0689, 0.8714, 0.0608], ["Se", 0.7382, 0.5394, 0.9986], ["Se", 0.7372, 0.5401, 0.122], ["Mo", 0.072, 0.3724, 0.0607], ["Se", 0.7356, 0.0391, 0.9975], ["Se", 0.7371, 0.0363, 0.1209], ["O", 0.3581, 0.6281, 0.7785], ["O", 0.3417, 0.3205, 0.6064], ["O", 0.6785, 0.4092, 0.8707], ["O", 0.968, 0.4799, 0.6142], ["O", 0.9021, 0.7481, 0.2138], ["Mg", 0.7687, 0.4173, 0.6034], ["O", 0.3562, 0.0734, 0.905], ["O", 0.9243, 0.1658, 0.4181], ["La", 0.0944, 0.1322, 0.5979], ["O", 0.2217, 0.1099, 0.5242], ["La", 0.6478, 0.0768, 0.7824], ["Mg", 0.2445, 0.9544, 0.5455], ["Mg", 0.5774, 0.0728, 0.2737], ["Mg", 0.8174, 0.5943, 0.2589], ["O", 0.9405, 0.9356, 0.4689], ["O", 0.9043, 0.6477, 0.881], ["Mg", 0.3817, 0.2358, 0.6602], ["Mg", 0.2545, 0.6621, 0.83], ["O", 0.9534, 0.2942, 0.3128], ["Mg", 0.1765, 0.4891, 0.651], ["Mg", 0.6326, 0.2117, 0.4767], ["O", 0.5354, 0.5291, 0.8234], ["Mg", 0.9781, 0.1523, 0.7192], ["O", 0.1904, 0.668, 0.6675], ["O", 0.9735, 0.48, 0.4983], ["La", 0.8377, 0.4806, 0.3628], ["Mg", 0.5749, 0.1074, 0.6575], ["Mg", 0.1056, 0.1474, 0.8119], ["La", 0.5162, 0.8173, 0.3377], ["O", 0.4641, 0.0262, 0.7178], ["O", 0.4813, 0.2435, 0.4492], ["Mg", 0.8221, 0.5269, 0.4975], ["La", 0.9931, 0.8428, 0.3967], ["O", 0.0623, 0.8944, 0.5886], ["O", 0.9261, 0.4691, 0.7303], ["La", 0.2634, 0.8987, 0.662], ["O", 0.7514, 0.2914, 0.4175], ["O", 0.6968, 0.042, 0.3206], ["Mg", 0.5126, 0.691, 0.8236], ["O", 0.8061, 0.6682, 0.5384], ["O", 0.6256, 0.4834, 0.3545], ["La", 0.1721, 0.3656, 0.3162], ["La", 0.3205, 0.4183, 0.7586], ["O", 0.4685, 0.328, 0.7245], ["O", 0.592, 0.6598, 0.6039], ["O", 0.3562, 0.5265, 0.6825], ["Mg", 0.8274, 0.3136, 0.2713], ["Mg", 0.8905, 0.3252, 0.6762], ["O", 0.8025, 0.1491, 0.7157], ["O", 0.788, 0.5523, 0.6531], ["Mg", 0.653, 0.1477, 0.3693], ["La", 0.1146, 0.1649, 0.4558], ["O", 0.7174, 0.1095, 0.5036], ["O", 0.5443, 0.6722, 0.3996], ["La", 0.4486, 0.3984, 0.407], ["O", 0.0408, 0.5011, 0.3963], ["O", 0.4068, 0.9043, 0.2873], ["O", 0.0592, 0.5221, 0.8309], ["O", 0.6316, 0.858, 0.7866], ["O", 0.2318, 0.0836, 0.6941], ["Mg", 0.6236, 0.6498, 0.5337], ["O", 0.638, 0.2491, 0.3098], ["O", 0.3528, 0.2891, 0.3202], ["Mg", 0.9775, 0.8306, 0.5192], ["O", 0.0983, 0.2854, 0.5241], ["La", 0.544, 0.9377, 0.5559], ["O", 0.2657, 0.5358, 0.5832], ["Mg", 0.6901, 0.6801, 0.3531], ["O", 0.2874, 0.6186, 0.3318], ["Mg", 0.0492, 0.9602, 0.7147], ["O", 0.5337, 0.978, 0.4065], ["La", 0.0179, 0.6875, 0.7859], ["O", 0.6808, 0.7182, 0.7074], ["O", 0.0917, 0.2874, 0.7694], ["Mg", 0.2092, 0.1034, 0.3286], ["O", 0.4956, 0.1386, 0.8128], ["O", 0.9189, 0.5101, 0.2752], ["O", 0.0481, 0.1188, 0.3123], ["O", 0.827, 0.256, 0.8267], ["O", 0.3998, 0.6977, 0.8776], ["O", 0.8663, 0.0636, 0.582], ["O", 0.8106, 0.6838, 0.79], ["La", 0.1788, 0.7493, 0.3059], ["O", 0.2617, 0.1222, 0.8054], ["Mg", 0.8873, 0.1153, 0.3445], ["Mg", 0.263, 0.461, 0.5176], ["O", 0.1748, 0.7855, 0.3893], ["O", 0.6238, 0.4725, 0.2437], ["La", 0.3419, 0.9868, 0.4349], ["O", 0.7434, 0.2388, 0.6273], ["La", 0.4485, 0.2634, 0.5411], ["La", 0.6812, 0.5218, 0.7275], ["Mg", 0.3866, 0.1351, 0.7501], ["La", 0.7475, 0.956, 0.447], ["O", 0.967, 0.0014, 0.7718], ["Mg", 0.9365, 0.3404, 0.4359], ["Mg", 0.3125, 0.9955, 0.8374], ["O", 0.8168, 0.8931, 0.3651], ["O", 0.1332, 0.8074, 0.4945], ["O", 0.1184, 0.9187, 0.3024], ["Mg", 0.076, 0.645, 0.4463], ["Mg", 0.791, 0.049, 0.6487], ["Mg", 0.4619, 0.6623, 0.4636], ["La", 0.4484, 0.2906, 0.858], ["O", 0.0283, 0.7808, 0.7045], ["Mg", 0.9793, 0.3712, 0.7814], ["O", 0.4517, 0.497, 0.4993], ["O", 0.2312, 0.2991, 0.8589], ["Mg", 0.7876, 0.8389, 0.7654], ["O", 0.5905, 0.9407, 0.6435], ["O", 0.2298, 0.3795, 0.4013], ["O", 0.2731, 0.6136, 0.4721], ["O", 0.3116, 0.8503, 0.5827], ["O", 0.2001, 0.0631, 0.4004], ["O", 0.4428, 0.1351, 0.6196], ["La", 0.8696, 0.4093, 0.883], ["La", 0.4938, 0.7537, 0.7014], ["Mg", 0.9901, 0.6022, 0.6725], ["La", 0.8191, 0.7663, 0.6271], ["La", 0.914, 0.9021, 0.2807], ["Mg", 0.7215, 0.589, 0.8502], ["La", 0.8923, 0.2677, 0.5543], ["O", 0.8648, 0.6988, 0.324], ["Mg", 0.4107, 0.5128, 0.6139], ["O", 0.9277, 0.9925, 0.6712], ["Mg", 0.5387, 0.3493, 0.3009], ["O", 0.4423, 0.0487, 0.5138], ["O", 0.6455, 0.7335, 0.2856], ["O", 0.695, 0.3605, 0.5343], ["La", 0.1463, 0.6387, 0.5587], ["Mg", 0.2276, 0.5529, 0.4016], ["O", 0.8883, 0.6278, 0.4338], ["O", 0.5966, 0.7977, 0.506], ["O", 0.7099, 0.178, 0.2208], ["O", 0.0429, 0.2913, 0.6594], ["O", 0.224, 0.8129, 0.8187], ["H", 0.6004, 0.4429, 0.2099], ["H", 0.7458, 0.1342, 0.2006], ["H", 0.6053, 0.6574, 0.2631], ["H", 0.984, 0.758, 0.1999], ["H", 0.417, 0.7423, 0.9091], ["H", 0.9773, 0.7257, 0.8964], ["H", 0.2168, 0.3701, 0.8708], ["H", 0.4243, 0.0582, 0.9194]]}, "definitions": "The barrier for holes is the channel's valence edge less the insulator's, and that for electrons is the insulator's conduction edge less the channel's. By our own rule, the glass's valence edge passes over one filled level for every 20 anions, which in oxides usually puts it 0.2 to 0.7 eV under the highest, and with nitrogen can put it further. Its conduction edge passes over up to as many empty levels that are spread over fewer than ten atoms.", "run_times": ["r²SCAN and HSE06 on the channel in our DFT code, 2 runs (3 to 12 atoms): 10 to 58 s each on 16 vCPUs (AMD EPYC).", "melt, quench and vibrations of the glass with PET-MAD, 6 runs (110 atoms): 2,169 to 2,348 s each on 4 vCPUs (AMD EPYC).", "r²SCAN relaxation of the glass in our DFT code, 6 runs (110 atoms): 108 to 551 s each on 16 vCPUs (AMD EPYC).", "levels of the glass in our DFT code, once with HSE06 and twice with dielectric-dependent PBE0, 6 runs (110 atoms): 311 to 497 s each on 16 vCPUs (AMD EPYC).", "melt and quench of the film with PET-MAD, 16 runs (144 atoms): 2,261 to 2,611 s each on 4 vCPUs (AMD EPYC).", "relaxation of the sheet on the film with PET-MAD and D3, 16 runs (180 atoms): 464 to 1,614 s each on 4 vCPUs (AMD EPYC).", "r²SCAN+rVV10 relaxation of the stack in our DFT code, 16 runs (180 atoms): 114 to 231 s each on 16 vCPUs (AMD EPYC)."]}